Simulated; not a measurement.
{"formula": "Ag3VSe2S2", "space_group": "Cmm2", "property": "effective masses", "method": {"name": "r²SCAN+rVV10 without spin–orbit coupling or phonons, as the bare bands' conductivity masses, averaged over each edge's carriers at 300 K", "program": "The DFT code and BoltzTraP2 26.3.1"}, "notes": ["A carrier's mass is the harmonic mean over directions.", "The distance to the next band is the least at one k-point, among the states within 0.1 eV of the edge.", "Coordinates of k are in the reciprocal axes of the conventional cell.", "The remaining notes are on the crystal's structure and ground state.", "r²SCAN+rVV10 puts Cu's and Ag's filled d levels too high, so such a compound's gap is typically 0.6 to 1.1 eV too narrow, and can close."], "caution": "Some of these results are doubtful; see the notes after them.", "values": {"electron_mass_mₑ": 5.5, "electron_masses_by_direction_mₑ": {"along b": 5.0, "along a": 5.4, "along c": 6.0}, "electron_density_of_states_mass_mₑ": 12, "effective_density_of_conduction_states_at_300_K_per_cm3": 1e+21, "conduction_bottom_at": "Γ", "distance_to_the_next_conduction_band_eV": 0.0, "hole_mass_mₑ": 0.81, "hole_masses_by_direction_mₑ": {"along c": 0.78, "along b": 0.8, "along a": 0.84}, "hole_density_of_states_mass_mₑ": 1.0, "effective_density_of_valence_states_at_300_K_per_cm3": 2.7e+19, "valence_top_at": "zone-boundary point k = (0, 1, 0.5)", "distance_to_the_next_valence_band_eV": 0.0}, "structure": {"cell": {"a": 8.184, "b": 8.775, "c": 5.996}, "sites": [["Ag", "2a", 0, 0, 0], ["Ag", "4c", 0.25, 0.25, 0.5033], ["V", "2a", 0, 0, 0.4994], ["Se", "4d", 0.2411, 0, 0.7286], ["S", "4e", 0, 0.2061, 0.2837]], "relaxed_in": "r²SCAN+rVV10", "starting_structure": "a calculated one from the Open Quantum Materials Database"}, "ground_state": {"method": "r²SCAN+rVV10", "program": "dft", "energy_above_hull_meV_per_atom": 102, "magnetic_order": "none"}, "notes_on_the_results": {"notes": ["Two bands meet at the conduction bottom.", "HSE06 puts the conduction bottom at zone-boundary point k = (0, 0, 0.5), so the electrons' masses may differ from these.", "The gap of these bands, 0.79 eV, is well under HSE06's with spin–orbit coupling, 1.58, so their edges may be other states than the real ones, or have other shapes."], "on_the_method": {"known_error": "We have no test on bands as narrow as its electrons', whose masses depend strongly on the functional, and whose real carriers often hop as small polarons."}}, "run_times": {"this_property": ["r²SCAN+rVV10 single point with band energies, 2 runs (8 atoms, 108 k-points): 23 s (bands at 54 k-points) and 23 s (bands at 42 k-points) on 4 vCPUs (AMD EPYC).", "r²SCAN+rVV10 single point with band energies, 4 runs (8 atoms, 108 k-points): from 16 s (bands at 290 k-points) to 31 s (bands at 320 k-points) on 16 vCPUs (AMD EPYC), summing to 85 s.", "BoltzTraP2, band interpolation and Boltzmann transport (8 atoms, 5 bands, 602 irreducible k-points): 20 s on 4 vCPUs (Intel Xeon).", "Together these used 27 vCPU-minutes."]}}